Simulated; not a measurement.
{"material": "amorphous Ge₂₀Te₅₈Se₂₂", "nominal_atomic_percent": {"Ge": 20.0, "Se": 22.0, "Te": 58.0}, "how_its_cells_were_made": "A learned potential (a NEP) cooled 6 melts of about 100 atoms (starting temperature 1200 K) at 0.7 K/ps, under 0.3 GPa, and another, PET-MAD, annealed them. VASP, in r²SCAN+rVV10 without spin, then relaxed each glass's atoms and volume at 0 K. The melts were cooled under a load, which was chosen to bring six trial glasses near their measured densities. So fast a quench leaves more disorder than a real glass has, and the composition may really crystallise or unmix.", "cell": "Number 4 of 6. One cell's values scatter about the glass's.", "atoms_in_the_cell": {"Ge": 20, "Se": 22, "Te": 58}, "structure": {"method": "A learned potential's quench, last relaxed in r²SCAN+rVV10 by our DFT code.", "cubic_cell_side_angstrom": 15.109, "positions_angstrom": {"Ge": [[12.91, 3.37, 2.81], [8.62, 4.73, 2.59], [11.7, 9.15, 3.48], [12.08, 5.6, 3.64], [2.87, 6.53, 3.21], [8.68, 10.37, 1.53], [14.51, 7.11, 12.09], [3.84, 14.74, 4.86], [1.45, 8.91, 14.91], [11.04, 7.93, 12.27], [7.63, 8.16, 13.72], [3.08, 3.33, 5.55], [14.34, 0.52, 0.17], [13.12, 10.73, 6.4], [0.04, 4.98, 5.01], [12.98, 9.91, 9.92], [11.02, 1.52, 6.15], [13.53, 11.06, 13.51], [12.39, 2.91, 9.56], [5.71, 4.18, 3.76]], "Se": [[13.81, 9.98, 4.26], [14.2, 9.31, 7.99], [0.52, 6.65, 3.37], [5.35, 3.69, 6.09], [14.66, 9.5, 11.69], [12.2, 7.33, 2.01], [14.02, 12.88, 6.78], [11.18, 9.83, 13.65], [10.49, 14.32, 6.12], [8.74, 8.11, 0.74], [10.88, 10.99, 2.25], [1.65, 4.84, 6.71], [14.6, 10.0, 0.45], [12.51, 6.24, 13.02], [11.31, 8.25, 9.94], [1.23, 0.28, 1.48], [8.94, 6.82, 12.25], [14.86, 2.82, 4.04], [9.89, 5.4, 4.5], [8.22, 12.07, 15.02], [10.76, 10.8, 6.59], [7.16, 10.47, 3.35]], "Te": [[4.53, 11.61, 0.5], [7.46, 7.5, 7.47], [12.31, 12.32, 10.4], [5.31, 6.98, 13.53], [2.58, 2.16, 13.8], [8.54, 14.1, 1.65], [10.65, 15.09, 14.66], [7.4, 2.41, 2.95], [9.67, 3.23, 11.92], [5.08, 13.7, 11.96], [14.99, 6.18, 9.7], [1.09, 12.88, 13.09], [6.28, 7.12, 9.92], [3.29, 8.53, 1.62], [11.06, 1.68, 3.5], [8.57, 0.15, 10.44], [2.67, 11.0, 7.21], [13.31, 2.94, 0.27], [10.46, 4.57, 8.86], [9.04, 2.67, 7.47], [6.4, 10.07, 6.96], [2.7, 12.5, 4.15], [5.15, 14.63, 8.7], [8.59, 12.65, 9.34], [2.13, 1.02, 6.22], [2.99, 10.37, 13.39], [5.59, 2.13, 9.5], [5.1, 2.95, 15.01], [1.16, 6.52, 13.91], [2.4, 13.33, 10.75], [4.58, 0.68, 2.64], [11.83, 1.34, 11.69], [4.21, 7.52, 5.25], [12.78, 14.0, 4.87], [6.09, 11.06, 9.45], [14.6, 3.69, 10.76], [6.06, 14.21, 6.14], [8.01, 14.73, 13.06], [10.26, 8.48, 5.57], [6.6, 6.39, 2.75], [10.02, 4.83, 0.42], [6.22, 12.87, 2.9], [4.26, 14.1, 14.51], [1.8, 8.81, 5.9], [7.12, 10.49, 12.85], [13.29, 1.89, 7.37], [3.23, 3.81, 2.87], [9.83, 11.38, 11.6], [8.85, 2.44, 14.47], [6.23, 4.43, 13.02], [2.89, 2.76, 9.51], [3.58, 7.11, 9.37], [0.35, 13.35, 2.89], [14.91, 0.42, 12.71], [3.05, 9.81, 9.79], [2.67, 4.13, 11.88], [13.07, 6.08, 5.99], [12.86, 13.61, 0.8]]}}, "density": {"method": "The volume that VASP's r²SCAN+rVV10 gave after the learned potential's quench.", "known_error": "It was about 4% under the measured density in 32 chalcogenide glasses and films.", "g_per_cm3": 5.1}, "thermal_conductivity": {"method": "Calculated by the harmonic theory of Allen and Feldman, in r²SCAN+rVV10 without spin, by our plane-wave PAW DFT code. That relaxed the cell's atoms again at its volume, to 0.003 eV/Å, and found its force constants by perturbation theory, at 300 eV and Γ. They were interpolated to 4×4×4 wavevectors. The long-ranged forces of the Born charges are left out in this cell, and the levels there are smeared by 0.05 eV. A mode's diffusivity sums its couplings to the others by the heat flux, and we gave that sum's delta function a Gaussian's standard deviation of 0.29 meV, which is four spacings of the lower half of the modes. The modes have Bose–Einstein statistics, and the structure is frozen at every temperature. Anharmonicity, the long free paths of sound waves, any electrons' heat and a film's interfaces are left out.", "known_error": "It usually reads low, and it failed its check on changes. For about 35 chalcogenide glasses and films at room temperature, it gave a median of about 0.75 of the measured value, and 0.6 to 1.15 for eight in ten. Most bulk selenides read about 0.7, as did Ge₂Sb₂Te₅, the best-measured film, while one laboratory's films and two Te-rich glasses mostly read high. It followed the changes among bulk Ge–Ga–Se glasses, but among like tellurides it did worse than assuming none. Other temperatures are unchecked, and many such glasses soften or crystallise below 600 K.", "at_300_k_w_per_m_k": 0.126, "along_x_y_and_z_at_300_k_w_per_m_k": [0.139, 0.121, 0.117], "by_temperature_w_per_m_k": {"100 K": 0.119, "150 K": 0.123, "200 K": 0.124, "250 K": 0.125, "300 K": 0.126, "400 K": 0.126, "500 K": 0.126, "600 K": 0.126}, "notes_on_the_results": {"cautions": ["Its response to a field was very uneven, or off by over 10% by the program's estimate, so it was run again without the field."]}}, "run_times": ["r²SCAN+rVV10 relaxation, perturbation theory with a field and Allen–Feldman sums in our DFT code (100 atoms): 3,354 s on 16 vCPUs (AMD EPYC).", "r²SCAN+rVV10 relaxation, perturbation theory and Allen–Feldman sums in our DFT code (100 atoms): 2,814 s on 16 vCPUs (AMD EPYC)."]}